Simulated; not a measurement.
{"formula": "Ag2MoO4", "space_group": "Cm", "property": "orbital make-up of the electronic states", "method": {"name": "r²SCAN, with Löwdin's projections of the states", "program": "our DFT code", "known_error": "In our tests on 61 crystals, our DFT code and VASP agreed within 0.05 eV on a centre and 1 point on a share nine times in ten, but another choice of orbitals often changes a share by 10 to 60% of itself, and typically moves a centre by 0.1 eV, or by 0.3 for an early metal's d and 0.7 for a metal's p."}, "notes": ["Our DFT code projects the states on free atoms' orbitals, made orthogonal by Löwdin's method, and our own script averages over energy, so counts and shares are approximate.", "A shell's centre is the mean energy of the middle 80% of its filled states, over all its element's atoms, and its marks are the means around their 10% and 90% points. Its count includes its share of the bonds, so a formally empty shell has one too.", "What a shell has below the lowest energy that is counted, as in the 2s bands of N, O and F, is left out, so its count can be short.", "Energies are from the valence-band top, and states are counted down to −12 eV. A shell may have gaps between its marks, so its centre is a mean and needn't be a level. Weight in a distant band can pull a mark far out, and the centre too.", "The shares of the highest filled and the lowest empty state are means over any states that are degenerate with them. Those within 0.3 eV can differ, since a flatter band nearby can outweigh that state.", "The remaining notes are on the crystal's structure and ground state.", "r²SCAN puts Cu's and Ag's filled d levels too high, so such a compound's gap is typically 0.8 to 1.5 eV too narrow, and can close."], "caution": "Some of these results are doubtful; see the notes after them.", "values": {"filled_shells": {"Ag 4d": {"electrons_per_atom": 9.9, "centre_eV": -1.8, "lower_mark_eV": -3.6, "upper_mark_eV": -0.6}, "Mo 4d": {"electrons_per_atom": 3.4, "centre_eV": -4.8, "lower_mark_eV": -5.9, "upper_mark_eV": -1.9}, "O 2p": {"electrons_per_atom": 4.8, "centre_eV": -3.19, "lower_mark_eV": -5.4, "upper_mark_eV": -0.6}}, "shares_within_0.3_eV_of_the_valence_band_top_percent": {"Ag 4d": 51, "O 2p": 44, "Mo 4d": 2, "the rest": 2}, "shares_within_0.3_eV_of_the_conduction_band_bottom_percent": {"Mo 4d": 11, "O 2p": 8, "Ag 4d": 5, "the rest": 76}, "shares_of_the_highest_filled_state_percent": {"O 2p": 50, "Ag 4d": 48, "the rest": 1}, "shares_of_the_lowest_empty_state_percent": {"O 2p": 8, "Mo 4d": 7, "Ag 4d": 6, "the rest": 79}}, "structure": {"cell": {"a": 5.612, "b": 9.309, "c": 3.966, "beta": 105.6}, "sites": [["Ag", "4b", 0, 0.1857, 0], ["Mo", "2a", 0.4608, 0, 0.4516], ["O", "2a", 0.1295, 0, 0.3884], ["O", "2a", 0.4673, 0, 0.0074], ["O", "4b", 0.1163, 0.3314, 0.5834]], "relaxed_in": "r²SCAN", "starting_structure": "a calculated one from the Alexandria database"}, "ground_state": {"method": "r²SCAN", "program": "our DFT code", "energy_above_hull_meV_per_atom": 52, "magnetic_order": "none"}, "notes_on_the_results": {"notes": ["The rest of the states lies in shells that aren't named, such as most elements' outer s, or in no orbital, as between the atoms. At the conduction-band bottom it is so large that the named shells are a poor description. Most metals' empty p shells aren't projected on, so their neighbours' counts and shares take in part of that weight.", "The remaining notes are on the crystal's structure and ground state.", "The crystal lies 52 meV per atom above another structure of this formula, a measured one (COD 7222296) in space group Fd-3m."]}, "run_times": {"this_property": ["Our DFT code, r²SCAN single point with density of states (7 atoms, 252 k-points, 2,160-point k-mesh for the density of states): 22 s on 16 vCPUs (AMD EPYC)."]}}